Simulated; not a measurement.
{"formula": "Ag2Au7Ge2", "space_group": "Immm", "property": "electric field gradients and quadrupole couplings", "method": {"name": "r²SCAN", "program": "dft", "known_error": "These runs use's own PAW data, which differ from the ground state's."}, "notes": ["The gradients are for atoms at rest. Vzz is the tensor's principal value of largest size. A coupling is the size of eQVzz/h, for the isotope's tabulated quadrupole moment Q (Stone, IAEA, INDC(NDS)-0833, 2021). A site's number counts its element's sites in the structure's order.", "Spin–orbit coupling is left out, which can move the gradients at and beside Au. In our tests it moved some heavy elements' by next to nothing, and Bi's in Bi₂Se₃ by over half."], "caution": "Some of these results are doubtful; see the notes after them.", "values": {"sites": {"Ag": {"Vzz_1e21_V_per_m2": -2.33, "asymmetry": 0.49}, "Au1": {"Vzz_1e21_V_per_m2": 13.4, "asymmetry": 0.14, "Vzz_axis": "along a", "isotope": "197Au", "quadrupole_coupling_size_MHz": 177, "highest_NQR_line_MHz": 89.0}, "Au2": {"Vzz_1e21_V_per_m2": -3.35, "asymmetry": 0.29, "Vzz_axis": "along b", "isotope": "197Au", "quadrupole_coupling_size_MHz": 44.3, "highest_NQR_line_MHz": 22.5}, "Au3": {"Vzz_1e21_V_per_m2": -7.44, "asymmetry": 0.21, "Vzz_axis": "towards a neighbouring Ag", "isotope": "197Au", "quadrupole_coupling_size_MHz": 98.4, "highest_NQR_line_MHz": 49.6}, "Ge": {"Vzz_1e21_V_per_m2": 2.64, "asymmetry": 0.25, "isotope": "73Ge", "quadrupole_coupling_size_MHz": 12.5, "highest_NQR_line_MHz": 2.08}}}, "structure": {"cell": {"a": 3.633, "b": 8.758, "c": 12.484}, "sites": [["Ag", "4i", 0, 0, 0.1971], ["Au", "2b", 0, 0.5, 0.5], ["Au", "4j", 0.5, 0, 0.381], ["Au", "8l", 0, 0.2534, 0.3402], ["Ge", "4g", 0, 0.247, 0]], "relaxed_in": "r²SCAN", "starting_structure": "a calculated one from the Alexandria database"}, "ground_state": {"method": "r²SCAN", "program": "dft", "energy_above_hull_meV_per_atom": 95, "magnetic_order": "none"}, "notes_on_the_results": {"notes": ["At Au2, a coarser mesh of k-points changes the gradient by 14%.", "By Löwdin's projections in the DFT code, Au1's d orbitals hold 9.69 electrons, and dxy + dx²−y² − (dxz + dyz)/2 − dz² is +0.01, with z along the axis of Vzz; Au2's d orbitals hold 9.73 electrons, and dxy + dx²−y² − (dxz + dyz)/2 − dz² is +0.08, with z along the axis of Vzz; Au3's d orbitals hold 9.71 electrons, and dxy + dx²−y² − (dxz + dyz)/2 − dz² is −0.03, with z along the axis of Vzz. These counts move charge from anions to cations, so they compare only between sites with like neighbours, and to about 0.03 electron. A positive imbalance makes Vzz more positive, but uneven p orbitals, which aren't counted, often outweigh it.", "The gradient at Au1, Au2 and Au3 is less sure than the known error says. Those of linear gold(I) were 11 to 38% too small, and those of square-planar gold(III) up to 1.9 mm/s off, most of all where the measured one is near zero.", "At Ag and Ge, a coarser mesh of k-points may change the gradient by up to a quarter, or by 0.04 × 10²¹ V/m² where it is small."]}, "run_times": {"this_property": ["r²SCAN single point with electric field gradients (11 atoms, 1,080 k-points): 2.4 min on 4 vCPUs (Intel Xeon).", "r²SCAN single point with electric field gradients on a coarser k-mesh as a check (11 atoms, 432 k-points): 31 s on 4 vCPUs (Intel Xeon).", "r²SCAN single point (11 atoms, 432 k-points): 87 s on 4 vCPUs (Intel Xeon).", "Together these used 17 vCPU-minutes."]}}